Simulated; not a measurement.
{"reaction": "BH2(NEt2) → BH2(NHEt) + C2H4", "what": "Loss of an alkene from NEt2 in (diethylamino)borane, in the gas", "ligands": {"NEt2": "diethylamido", "NHEt": "ethylamido"}, "about": "Each species is calculated as one uncharged molecule in vacuum, in its lowest form found, whatever its form in a real solid, liquid or vapour. Molecules are chosen to fill series, and some have never been made.", "series": ["Loss of an alkene from NEt2 in MH2(NEt2), in the gas", "Loss of an alkene from X in BH2X, in the gas", "Loss of an alkene from NEt2 in B(NEt2)Z2, in the gas"], "method": {"program": "The DFT code, in Gaussian basis sets, with all electrons and scalar relativity (X2C).", "structures": "Shapes, conformers and spins were searched with the learned potential OrbMol-v2. The lowest few of each spin were then relaxed in PBE0-D3(BJ), which also gave the harmonic vibrations. That used x2c-TZVPPall on C and H, and the energies' basis on other atoms.", "energies": "Single points on those structures, each with a search for lower electronic states, in x2c-TZVPPall (quadruple zeta from K on) with added diffuse functions, and with no counterpoise correction. Open shells are unrestricted, and so is a singlet where that lowers it. Each species has the spin that is lowest in ωB97M-V, which is the main method. ωB97M(2) is a double hybrid.", "CCSD(T)": "On restricted Hartree–Fock orbitals, in x2c-TZVPPall, plus MP2's change on going to x2c-QZVPPall with added diffuse functions. Hf to Hg instead have cc-pwCVTZ-PP and cc-pwCVQZ-PP, with core potentials. The valence is correlated, with any shells just under it, and the rest is frozen. It isn't extrapolated to a complete basis.", "thermal_terms": "An ideal gas at 1 bar, of rigid rotors with PBE0-D3(BJ)'s unscaled harmonic vibrations. The entropy of modes under about 100 cm⁻¹ is damped by Grimme's formula. Only one conformer counts, so entropies and free energies of floppy molecules are rough. All the methods share these terms, and the spin–orbit shift.", "charges_and_bond_orders": "Intrinsic charges and spin populations come from the DFT code's own form of intrinsic atomic orbitals, and bond orders are Wiberg–Mayer indices in similar orbitals.", "spin_orbit_coupling": "Only degenerate radicals' first-order lowering is counted, from their PBE0 orbitals, or for a free atom from the DFT code's built-in PBE atom."}, "check_against_measurements": "This kind of step is unchecked, as the check had no such case. On 16 measured enthalpies of reductive elimination (of H2, CH4, SiH4 or a halogen, mostly from groups 13 and 14), ωB97M-V is off by a mean of 11 kJ/mol (3.7%), and passes the marks that were set beforehand.", "check_of_the_search": "Of 139 random reactions that were searched again, with 2.5 times the effort and other random starts, 0 of 263 species and 2 of 32 saddles came out over 4 kJ/mol lower. The largest fall in a barrier was 41 kJ/mol (13%). The reaction enthalpies moved by a mean of 0.1 kJ/mol (0.04%). That leaves out 1 whose repeat hadn't ended.", "products_less_reactants": {"enthalpy_at_298_K_kJ_per_mol": {"ωB97M-V": 77.8, "PBE0-D3(BJ)": 90.2, "r²SCAN-D4": 81.5, "ωB97M(2)": 80.8, "CCSD(T)": 76.3}, "agreement": "The 5 values agree on its sign. They span 14 kJ/mol, or 18% of ωB97M-V's.", "its_parts_kJ_per_mol": {"ωB97M-V electronic energy": 88.3, "spin–orbit shift": 0.0, "PBE0-D3(BJ) zero-point energy": -14.4, "heating to 298 K": 3.9}, "PBE0-D3(BJ)_entropy_at_298_K_J_per_mol_K": 169, "ωB97M-V_Gibbs_energy_at_1_bar_kJ_per_mol": {"298 K": 27, "500 K": -8, "700 K": -42}, "D3(BJ)_dispersion's_part_of_PBE0's_value_kJ_per_mol": 11.0}, "barrier": {"path": "One step, in the reactant's spin, in which a hydrogen moves from the alkyl group's second carbon to the ligand's donor atom, whose bond to that group breaks. No other mechanism was searched, and one may be faster.", "search": "It's the lowest found in 32 tries with the learned potential OrbMol-v2, refined in PBE0-D3(BJ). It was followed downhill to both sides in PBE0-D3(BJ) too.", "check_against_measurements": "This kind of step is unchecked, as the check had no such case. A check on 9 measured activation energies (of β-hydride elimination from alkyls of B, Al and Ga, and of the decay of SiH4, Si2H6 and GeH4) missed its marks, as only 5 gave a saddle in PBE0. With ωB97M-V added for such saddles, 9 of the same cases give one, and ωB97M-V is off by a mean of 10 kJ/mol (6.3%), and most on Si2H6, whose saddle lies under its products. Its changes between like molecules are 83% off, and too few are clear for a verdict.", "from_the_separate_reactants_to_the_saddle_without_tunnelling": {"enthalpy_at_298_K_kJ_per_mol": {"ωB97M-V": 361.6, "PBE0-D3(BJ)": 352.7, "r²SCAN-D4": 336.4, "ωB97M(2)": 366.6, "CCSD(T)": 366.6}, "agreement": "The 5 values agree on its sign. They span 30 kJ/mol, or 8% of ωB97M-V's.", "its_parts_kJ_per_mol": {"ωB97M-V electronic energy": 387.3, "spin–orbit shift": 0.0, "PBE0-D3(BJ) zero-point energy": -27.2, "heating to 298 K": 1.5}, "PBE0-D3(BJ)_entropy_at_298_K_J_per_mol_K": 16, "ωB97M-V_Gibbs_energy_at_1_bar_kJ_per_mol": {"298 K": 357, "500 K": 353, "700 K": 349}, "D3(BJ)_dispersion's_part_of_PBE0's_value_kJ_per_mol": -0.1}, "saddle_in_PBE0-D3(BJ)": {"imaginary_wavenumber_cm⁻¹": 2203, "breaking": [{"bond": "C–H", "length_Å": 1.42, "order": 0.35}, {"bond": "N–C", "length_Å": 2.001, "order": 0.4}], "forming": [{"bond": "N–H", "length_Å": 1.352, "order": 0.31}], "moving_hydrogen's_intrinsic_charge_e": 0.34, "centre's_intrinsic_charge_e": -0.01, "atoms_Å": "B 0.000 0.000 0.000; H 1.134 -0.012 0.401; H -0.229 0.149 -1.171; C -3.271 1.028 -0.022; C -2.910 -0.326 0.074; N -1.088 -0.104 0.872; C -0.971 -0.376 2.287; C -0.854 -1.861 2.582; H -1.973 0.858 0.528; H -3.196 1.527 -0.978; H -3.946 1.447 0.711; H -3.279 -0.940 0.887; H -2.550 -0.871 -0.790; H -0.100 0.147 2.696; H -1.851 0.035 2.801; H 0.043 -2.271 2.115; H -1.714 -2.409 2.192; H -0.796 -2.043 3.657"}}, "rates": {"method": "Transition-state theory for this one path, with no tunnelling or recrossing. It's capped where the step or its reverse would outrun the collisions of hard spheres 5 Å across. It's the forward rate alone, in the high-pressure limit, so a small molecule at a reactor's pressure can be far slower, and a surface far faster. The rates aren't checked against measurements, and an error of 10 kJ/mol changes one 8-fold at 300 °C. The methods share their entropies, whose error can be tenfold too, and isn't in the spread.", "200 °C": {"log10_of_the_rate_per_s": {"ωB97M-V": -26.0, "PBE0-D3(BJ)": -25.1, "r²SCAN-D4": -23.3, "ωB97M(2)": -26.6, "CCSD(T)": -26.6}, "spread_across_methods_in_powers_of_ten": 3.3, "in_ωB97M-V": {"set_by": "the saddle", "ΔH_kJ_per_mol": 363, "log10_of_the_prefactor_of_exp(−ΔH/RT)_per_s": 14.0}}, "300 °C": {"log10_of_the_rate_per_s": {"ωB97M-V": -19.0, "PBE0-D3(BJ)": -18.1, "r²SCAN-D4": -16.7, "ωB97M(2)": -19.4, "CCSD(T)": -19.4}, "spread_across_methods_in_powers_of_ten": 2.8, "in_ωB97M-V": {"set_by": "the saddle", "ΔH_kJ_per_mol": 364, "log10_of_the_prefactor_of_exp(−ΔH/RT)_per_s": 14.2}}, "400 °C": {"log10_of_the_rate_per_s": {"ωB97M-V": -14.0, "PBE0-D3(BJ)": -13.3, "r²SCAN-D4": -12.0, "ωB97M(2)": -14.3, "CCSD(T)": -14.3}, "spread_across_methods_in_powers_of_ten": 2.3, "in_ωB97M-V": {"set_by": "the saddle", "ΔH_kJ_per_mol": 364, "log10_of_the_prefactor_of_exp(−ΔH/RT)_per_s": 14.3}}}, "species": [{"species": "BH2(NEt2)", "name": "(diethylamino)borane", "formula": "C4H12BN", "spin": "singlet", "starts_relaxed": {"by the learned potential": 32, "by DFT, until clearly higher": 3}, "in_PBE0-D3(BJ)": {"bonds_to_the_centre": [{"ligand": "H", "count": 2, "distances_Å": {"B–H": 1.198}, "bond_order": 0.98, "relaxed_force_constant_N_per_m": 367, "ligand's_intrinsic_charge_e": 0.0}, {"ligand": "NEt2", "count": 1, "distances_Å": {"B–N": 1.384}, "bond_order": 1.46, "relaxed_force_constant_N_per_m": 687, "ligand's_intrinsic_charge_e": 0.05}], "angles_degrees": {"H–B–H": [122], "H–B–N": [119]}, "centre's_charge_e": {"intrinsic": -0.05, "Bader": 1.97}, "dipole_moment_D": 2.06, "highest_filled_level_eV": -7.33, "orbital_gap_eV": 7.13, "zero_point_energy_kJ_per_mol": 425.1, "entropy_at_298_K_J_per_mol_K": 354, "strongest_harmonic_infrared_bands_[cm⁻¹,km/mol]": [[1526, 86], [2561, 121], [2640, 145], [3053, 68], [3130, 81]], "atoms_Å": "B 0.000 0.000 0.000; H 1.119 0.180 0.386; H -0.299 0.118 -1.154; C -2.672 -2.111 0.461; C -2.351 -0.627 0.521; N -0.977 -0.355 0.914; C -0.704 -0.482 2.338; C -1.184 0.711 3.146; H -2.034 -2.608 -0.272; H -2.523 -2.599 1.425; H -3.713 -2.263 0.171; H -2.510 -0.177 -0.459; H -3.034 -0.127 1.214; H -1.168 -1.399 2.716; H 0.372 -0.599 2.459; H -2.261 0.862 3.049; H -0.683 1.621 2.814; H -0.966 0.564 4.206"}}, {"species": "BH2(NHEt)", "name": "(ethylamino)borane", "formula": "C2H8BN", "spin": "singlet", "starts_relaxed": {"by the learned potential": 32, "by DFT, until clearly higher": 1}, "in_PBE0-D3(BJ)": {"bonds_to_the_centre": [{"ligand": "H", "count": 2, "distances_Å": {"B–H": 1.198}, "bond_order": 0.97, "relaxed_force_constant_N_per_m": 367, "ligand's_intrinsic_charge_e": 0.0}, {"ligand": "NHEt", "count": 1, "distances_Å": {"B–N": 1.383}, "bond_order": 1.48, "relaxed_force_constant_N_per_m": 696, "ligand's_intrinsic_charge_e": 0.01}], "angles_degrees": {"H–B–H": [122], "H–B–N": [119]}, "centre's_charge_e": {"intrinsic": -0.03, "Bader": 1.98}, "dipole_moment_D": 2.09, "highest_filled_level_eV": -7.86, "orbital_gap_eV": 7.66, "zero_point_energy_kJ_per_mol": 276.6, "entropy_at_298_K_J_per_mol_K": 304, "strongest_harmonic_infrared_bands_[cm⁻¹,km/mol]": [[811, 43], [1340, 47], [1544, 101], [2566, 110], [2648, 155]], "atoms_Å": "B 0.000 0.000 0.000; H 0.719 -0.277 -0.918; H -0.651 1.003 0.022; C -0.336 -3.315 1.293; C 0.613 -2.133 1.222; N -0.079 -0.871 1.071; H -0.931 -3.387 0.381; H -1.024 -3.217 2.137; H 0.216 -4.248 1.421; H 1.238 -2.107 2.122; H 1.286 -2.237 0.370; H -0.688 -0.649 1.844"}}, {"species": "C2H4", "name": "ethylene", "formula": "C2H4", "smiles": "C=C", "spin": "singlet"}], "run_times": ["search over shapes, conformers and spins, with the learned potential OrbMol-v2, 3 runs (6 to 18 atoms): 14 to 71 s each on 4 vCPUs (AMD EPYC).", "PBE0-D3(BJ) relaxations and vibrations, in the DFT code (18 atoms): 101 s on 8 vCPUs (AMD EPYC).", "single points in four functionals, with PBE0's charges and bond orders, in the DFT code, 2 runs (18 atoms): 72 to 82 s each on 8 vCPUs (AMD EPYC).", "PBE0-D3(BJ) relaxations and vibrations, in the DFT code, 2 runs (6 to 12 atoms): 10 to 52 s each on 4 vCPUs (AMD EPYC).", "single points in four functionals, with PBE0's charges and bond orders, in the DFT code, 2 runs (6 to 12 atoms): 17 to 66 s each on 4 vCPUs (AMD EPYC).", "CCSD(T) in a triple-zeta basis, and MP2 in a quadruple-zeta one, in the DFT code, 2 runs (18 atoms): 96 to 108 s each on 16 vCPUs (AMD EPYC).", "CCSD(T) in a triple-zeta basis, and MP2 in a quadruple-zeta one, in the DFT code (12 atoms): 33 s on 8 vCPUs (AMD EPYC).", "CCSD(T) in a triple-zeta basis, and MP2 in a quadruple-zeta one, in the DFT code (6 atoms): 5 s on 4 vCPUs (AMD EPYC).", "search for the saddle point, with the learned potential OrbMol-v2 (18 atoms): 690 s on 4 vCPUs (AMD EPYC).", "PBE0-D3(BJ) saddle search and vibrations, in the DFT code (18 atoms): 193 s on 8 vCPUs (AMD EPYC)."]}